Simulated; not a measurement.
{"formula": "BaTaS3", "space_group": "Pm-3m", "property": "plasma frequency and Fermi velocity", "method": {"name": "r²SCAN", "program": "The DFT code and BoltzTraP2 26.3.1", "known_error": "In our tests on 28 metals, its plasma frequencies missed the measured ones by 13% in the median and were mostly too high, most of all in the magnets Fe and FeSn, at 1.7 and 2.6 times the measured."}, "notes": ["BoltzTraP2 interpolated the bands from 85 irreducible k-points. The sums over the Fermi surface are at 300 K, without spin–orbit coupling. The plasma frequency is Drude's, unscreened. All electrons are taken to have one mean free path λ, which isn't calculated. Correlations that make electrons heavier are left out."], "structure": {"cell": {"a": 4.86}, "sites": [["Ba", "1a", 0, 0, 0], ["Ta", "1b", 0.5, 0.5, 0.5], ["S", "3c", 0, 0.5, 0.5]], "relaxed_in": "r²SCAN", "starting_structure": "a calculated one from the Alexandria database"}, "values": {"plasma_frequency_eV": 4.28, "rms_fermi_velocity_1e5_m_per_s": 8.01, "resistivity_times_mean_free_path_1e-16_ohm_m2": 21.5}, "ground_state": {"method": "r²SCAN", "program": "dft", "energy_above_hull_meV_per_atom": 77, "magnetic_order": "none"}, "notes_on_the_results": {"notes": ["On their own k-mesh, these sums have 0.25 states per eV and atom at the Fermi level.", "The remaining notes are on the crystal's structure and ground state.", "Another structure of this formula, a measured one (COD 4343774) in space group P6_3/mmc, lies 63 meV per atom below the crystal."]}, "run_times": {"this_property": ["r²SCAN single point with band energies, 3 runs (5 atoms, 500 k-points): from 5 s (bands at 40 k-points) to 16 s (bands at 85 k-points) on 4 vCPUs (Intel Xeon), summing to 33 s.", "BoltzTraP2, band interpolation and Boltzmann transport, 2 runs (5 atoms, 3 bands): 8 s (40 irreducible k-points) and 11 s (85 irreducible k-points) on 4 vCPUs (Intel Xeon).", "Together these used 3.5 vCPU-minutes."]}}